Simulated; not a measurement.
{"formula": "NiP2", "space_group": "C2/c", "property": "the gap and the moments in a hybrid functional", "method": {"name": "a hybrid functional, starting from the crystal as relaxed in r²SCAN", "program": "dft", "settings": {"hybrid": "r2SCAN0"}, "run_in": "r²SCAN0", "as_run": ["The DFT code calculated the crystal as relaxed in r²SCAN, with no atom moved, in r²SCAN0, which has 25% exact exchange at every range, with the rest of exchange and correlation from r²SCAN."], "in_general": "Bands and any moments are made self-consistent in the hybrid from the ground state's magnetic order, with atoms held and without spin–orbit coupling. The less a crystal screens, the more exact exchange it needs. In our tests against 125 nonmagnetic solids' measured gaps, HSE06 was mostly nearer where PBE0 gave under 5 eV, which averaged 0.5 too wide. PBE0 was nearer above. Beyond 6.5 eV both fell short. The DFT code gives the levels and the moments, and our own scripts find the band edges among them."}, "notes": ["The DFT code calculated the crystal as relaxed in r²SCAN, with no atom moved, in r²SCAN0, which has 25% exact exchange at every range, with the rest of exchange and correlation from r²SCAN."], "structure": {"cell": {"a": 6.472, "b": 5.574, "c": 5.596, "beta": 119.16}, "sites": [["Ni", "4c", 0.25, 0.25, 0], ["P", "8f", 0.1953, 0.115, 0.3332]], "relaxed_in": "r²SCAN", "starting_structure": "a measured one from the Crystallography Open Database"}, "values": {"band_gap_by_r²SCAN0_in_eV": 1.85}, "notes_on_the_results": {"notes": ["Band gap (r²SCAN0): 1.85 eV, indirect, from the zone-boundary point k = (0.5, 0.5, −0.5) to a point near k = (0.5, 0, −0.62). The least direct gap is 2.32 eV, at a point near k = (0.5, 0, −0.62). r²SCAN's own gap is 0.49 eV, from a point near k = (0.45, 0.22, −0.44) to a point near k = (0.5, 0, −0.62), and its least direct gap is 0.54 eV. Here k is in the reciprocal axes of the conventional cell."]}, "run_times": {"this_calculation": ["r²SCAN0 single point (6 atoms, 175 k-points): 9 s on 16 vCPUs (AMD EPYC).", "r²SCAN0 single point with band energies (6 atoms, 175 k-points, bands at 10 k-points): 14 s on 16 vCPUs (AMD EPYC).", "Together these used 6.1 vCPU-minutes."]}}